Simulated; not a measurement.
{"formula": "RbNdO2", "space_group": "R-3m", "property": "quasiparticle band gap", "method": {"name": "G₀W₀ from r²SCAN, without phonons or spin–orbit coupling", "program": "our DFT code", "known_error": "In our tests on five crystals with 4f electrons in the core, to which it gave 4 to 7 eV, G₀W₀ from r²SCAN lay 0.4 to 2.2 eV above the measured gap, mostly an edge of absorption, which real 4f levels can lower."}, "notes": ["The 4f electrons of Nd are held in the core, so this is the gap between the other bands, and any 4f level inside it is missed. There is no harder PAW file with that core, so every run has the usual one for Nd.", "Excitons absorb light below this gap: by some tens of meV in a covalent semiconductor, by up to several tenths of an eV in an oxide, and by 1 to 4 eV where molecular ions or separate groups, such as NO₂⁻ or VO₄³⁻, hold them.", "Our DFT code gives the quasiparticle levels, and our own scripts extrapolate them in plane waves and k-points and interpolate them onto a denser mesh of k-points.", "Coordinates of k are in the reciprocal axes of the conventional cell.", "The remaining notes are on the crystal's structure and ground state.", "Nd is calculated as trivalent, with its 4f electrons held in the core, so their moment and levels are left out. Its PAW file is pslibrary's, regenerated with an added f projector that was set by agreement with VASP."], "structure": {"cell": {"a": 3.647, "c": 19.679}, "sites": [["Rb", "3a", 0, 0, 0], ["Nd", "3b", 0, 0, 0.5], ["O", "6c", 0, 0, 0.2275]], "relaxed_in": "r²SCAN", "starting_structure": "a measured one from the Crystallography Open Database"}, "values": {"band_gap_eV": 5.6, "gap_type": "indirect, but nearly direct", "valence_top_at": "Γ", "conduction_bottom_at": "zone-boundary point k = (0, 0.5, 1)", "least_direct_gap_eV": 5.67, "least_direct_gap_at": "zone-boundary point k = (0, 0.5, 1)", "numerical_error_eV": 0.08, "quasiparticle_weight_at_valence_top": 0.76, "quasiparticle_weight_at_conduction_bottom": 0.85, "gap_between_the_same_states_in_r²SCAN_eV": 3.85, "gap_between_the_same_states_with_bare_exchange_eV": 13.0}, "ground_state": {"method": "r²SCAN", "program": "our DFT code", "energy_above_hull_meV_per_atom": 0, "band_gap_eV": 3.85, "magnetic_order_without_4f_moments": "none"}, "notes_on_the_results": {"notes": ["On 128 k-points, with the screening and the empty bands cut off at 100 eV, G₀W₀'s gap is an unconverged 5.02 eV. Extrapolating the mesh, from 32 and 128 points, changes that by 0.00 eV. Extrapolating the basis, by runs with harder PAW files and cutoffs of up to 400 eV on a coarser mesh, and by a remainder that is fitted to higher cutoffs in small cells, changes it by +0.57 eV. The numerical error is about ±0.08 eV, mostly from the basis."]}, "run_times": {"this_property": ["Our DFT code, G₀W₀@r²SCAN quasiparticle energies with their ground state, 5 runs (4 atoms): from 9 s (16 k-points, 188 bands, 100 eV screening cutoff) to 35 s (128 k-points, 188 bands, 100 eV screening cutoff) on 4 vCPUs (Intel Xeon), summing to 1.8 min.", "Our DFT code, G₀W₀@r²SCAN quasiparticle energies with their ground state (4 atoms, 16 k-points, 1,388 bands, 400 eV screening cutoff): 10 s on 16 vCPUs (AMD EPYC).", "Our DFT code, r²SCAN single point with band energies (4 atoms, 196 k-points, bands at 12 k-points): 4 s on 4 vCPUs (Intel Xeon).", "Together these used 9.9 vCPU-minutes."]}}